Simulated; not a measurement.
{"material": "amorphous SiO₂/largely crystalline HfO₂ with an oxide layer of 50% Ga and 50% Sc", "family": "dipole layers between amorphous silica and largely crystalline hafnia", "design": {"dopant": "Ga", "codopant": "Sc", "share": 50}, "added_cations_1e14_per_cm2": {"Ga": 3.63, "Sc": 3.63}, "method": "Learned potentials made this structure. NEP89 quenched the two films, and PET-MAD relaxed them, and then, with every mass set to 25 u, melted the middle of the stack at 5000 K, held it at 3200 K for 4.5 ps, cooled it to 1400 K in 9 ps and then to 100 K, and relaxed it. r²SCAN at 500 eV (PAW, Γ point, dipole correction) then relaxed it for up to 12 steps, towards 0.12 eV/Å. Atoms tagged 0 stayed where the potentials put them, and those tagged 2 moved as one body. The undoped stacks' and crystalline oxides' values were calculated beforehand in the DFT code, with the same PAW files. A threshold shift is the vacuum step of a blank, which is the same stack with a layer of HfO₂, less this stack's.", "check_against_measurements": "This method missed its check: for six elements, differences between mean shifts were 0.32 V off, where 0.25 was allowed and predicting no change gives 0.44. That supports a large change's direction, and not its size. The other quantities are unchecked. No measured shift was compared for Ga. Measured with Sc alone, in other stacks: −0.05 V for a whole film of its oxide, with fixed charge taken out (Adachi et al., ECS Transactions 11(4), 157, 2007).", "limits": "There is no silicon channel, gate metal or fixed charge, and the layer was put at the interface by hand. The potentials have no explicit long-range electrostatics. PET-MAD's energies favour large dipoles more than r²SCAN's do, so it probably exaggerates differences between layers. The slab's free faces can set its gap. The melt's height is fixed by an assumed volume for each oxide, which the added thickness mostly repeats.", "note": "This is one small glass. Its step scatters from glass to glass by 0.6 to 1.2 V, depending on the layer, so only the mean of many is a prediction. A state's shares are as the DFT code divides it among the atoms, and another division would give other shares.", "zero_of_the_shifts": "The blank only adds HfO₂ to HfO₂, which should shift nothing, yet its vacuum step lies 0.26 ± 0.05 V from that of the stack with no layer, for an unknown cause. So the zero of these shifts is unsure by about that much, and those from the blank were mostly more negative than the measured ones. This layer's mean shift is negative from the blank and positive from the stack with no layer, so the calculation doesn't show which way it moves a threshold.", "threshold_shift_of_all_cells_V": {"mean": -0.052, "standard_error": 0.061, "cells": 126, "mean_from_the_stack_with_no_layer": 0.207}, "r2SCAN": {"vacuum_step_hafnia_less_silica_eV": 1.027, "slab_gap_eV": 2.554, "highest_filled_state_shares": {"Si": 0.0, "O": 0.96, "Hf": 0.04, "Sc": 0.0, "Ga": 0.0}, "lowest_empty_state_shares": {"Si": 0.02, "O": 0.26, "Hf": 0.04, "Sc": 0.65, "Ga": 0.02}, "threshold_shift_V": -2.627, "largest_force_left_eV_per_angstrom": 0.104, "dopants": {"Ga": {"effective_coordination_number": 4.39, "oxygen_bond_angstrom": 1.906, "share_of_its_oxygens_on_Si": 0.46, "share_of_its_oxygens_on_Hf": 0.46}, "Sc": {"effective_coordination_number": 4.31, "oxygen_bond_angstrom": 2.033, "share_of_its_oxygens_on_Si": 0.53, "share_of_its_oxygens_on_Hf": 0.53}}, "Si_O_Si_bridges": 40, "oxygens_on_one_Si": 17, "O_O_bonds": 0}, "structure_from_the_learned_potentials": {"cell_angstrom": [10.5, 10.5, 29.0], "elements": "Si Si Si Si O Si O O O O O O O O Si O Si O O O O Si Si O Si O Si Si O Si O Si O O Si O O Si Si O Si O O O Si O Si O O O O O O O O Si O O O Si O O O O O O Si O O O Si O O O O Hf Hf Hf O O Hf O Hf O Hf O O Hf O O Hf Hf O O Hf Hf O O Hf Hf O O O O Hf O O Hf O Hf O O Hf O O O O O O O Hf O O O O Hf Hf O O O O O Hf Hf O O O O O O O O Hf Hf O O Sc O O O O Sc O Ga O O Ga Ga O Sc Ga O O Sc", "tags": "10110101010010101001100110010000001010010001110011011111001011010101111012222222211112211112212111111122111221212121221211121121221112221212222211111111111111111111", "positions_angstrom": [[3.929, 0.181, 11.824], [0.029, 0.477, 6.399], [5.346, 10.376, 16.11], [1.457, 1.047, 10.083], [0.359, 4.674, 5.76], [6.998, 3.427, 11.112], [9.82, 3.483, 7.782], [9.663, 8.862, 12.234], [0.684, 6.24, 7.97], [7.89, 10.476, 12.797], [0.181, 1.954, 5.748], [3.672, 9.9, 8.051], [10.275, 7.377, 10.277], [10.15, 7.222, 5.771], [4.515, 3.896, 9.668], [7.643, 7.976, 5.849], [10.339, 6.08, 9.325], [6.54, 6.491, 7.647], [8.519, 3.264, 5.479], [4.743, 10.169, 10.5], [9.534, 6.244, 12.643], [5.299, 6.483, 8.659], [2.772, 0.63, 7.45], [6.329, 9.155, 15.704], [8.249, 9.394, 11.585], [7.267, 3.893, 7.701], [9.726, 9.904, 8.92], [1.504, 3.786, 10.774], [4.418, 3.445, 8.15], [9.18, 8.419, 6.276], [9.658, 9.838, 5.6], [4.358, 3.107, 6.58], [4.987, 6.878, 5.568], [2.139, 1.494, 8.678], [8.707, 3.079, 15.33], [1.559, 10.446, 6.608], [3.935, 6.789, 12.111], [0.732, 6.16, 6.34], [6.57, 6.749, 6.059], [5.243, 7.971, 9.292], [3.713, 6.039, 6.231], [9.44, 8.628, 7.894], [3.912, 6.239, 7.835], [5.547, 2.996, 10.506], [4.109, 9.135, 9.429], [1.438, 7.422, 12.328], [8.556, 4.02, 8.656], [9.779, 0.637, 7.844], [4.864, 1.043, 12.764], [7.02, 5.007, 11.607], [2.232, 6.563, 5.838], [0.693, 2.421, 10.461], [5.232, 5.403, 9.844], [7.108, 8.265, 11.528], [8.183, 3.233, 10.011], [10.33, 7.408, 11.924], [7.074, 5.351, 5.408], [8.817, 5.601, 8.979], [7.35, 2.659, 12.447], [9.993, 3.36, 6.171], [0.602, 4.978, 10.226], [2.588, 0.891, 11.235], [3.708, 4.437, 5.883], [0.595, 10.191, 9.808], [3.584, 1.677, 6.491], [1.752, 3.888, 12.365], [7.146, 3.866, 6.077], [3.025, 3.946, 10.226], [2.87, 8.379, 10.208], [8.554, 9.955, 10.069], [2.86, 7.993, 11.799], [5.812, 2.971, 5.846], [9.472, 9.821, 17.924], [0.717, 6.582, 23.539], [7.72, 6.582, 23.532], [4.22, 10.463, 22.061], [5.969, 2.628, 23.162], [7.719, 10.465, 22.063], [5.969, 4.098, 21.769], [9.472, 6.627, 21.576], [9.468, 2.627, 23.168], [6.634, 6.479, 13.852], [2.49, 6.601, 19.515], [10.306, 2.328, 15.714], [6.791, 7.264, 15.682], [5.971, 6.626, 21.576], [9.47, 4.098, 21.778], [7.185, 4.011, 18.031], [1.586, 8.019, 15.786], [4.301, 0.139, 19.947], [10.165, 8.464, 16.678], [7.72, 5.213, 22.059], [7.715, 3.775, 23.589], [2.827, 2.073, 18.48], [0.72, 5.215, 22.064], [2.087, 6.086, 16.167], [5.493, 3.179, 18.929], [6.28, 5.637, 16.811], [0.85, 2.916, 13.959], [2.479, 10.439, 19.141], [1.67, 4.844, 14.657], [9.518, 3.826, 14.06], [2.466, 1.379, 21.579], [2.468, 9.351, 21.778], [9.327, 0.816, 19.246], [0.682, 0.153, 19.93], [2.46, 8.474, 18.966], [0.717, 10.465, 22.065], [5.971, 1.375, 21.579], [3.688, 3.895, 18.335], [2.466, 6.629, 21.581], [8.167, 1.556, 14.808], [4.219, 5.214, 22.06], [7.752, 2.112, 18.506], [4.221, 6.58, 23.534], [10.393, 2.541, 18.562], [9.468, 9.35, 21.773], [4.22, 3.773, 23.587], [1.609, 0.093, 17.204], [5.97, 9.347, 21.772], [6.012, 1.165, 19.371], [7.606, 0.055, 19.957], [8.39, 4.943, 19.186], [0.719, 1.333, 23.539], [0.314, 6.466, 17.383], [10.25, 4.714, 18.334], [2.469, 2.627, 23.165], [3.28, 5.937, 17.734], [7.718, 9.024, 23.589], [0.716, 9.025, 23.59], [7.181, 3.918, 14.922], [8.81, 3.964, 16.766], [1.233, 2.116, 17.139], [2.468, 7.878, 23.166], [4.22, 9.022, 23.588], [0.72, 3.775, 23.592], [8.653, 7.438, 15.951], [7.72, 1.332, 23.538], [3.917, 5.188, 19.926], [4.218, 1.331, 23.534], [2.469, 4.1, 21.776], [9.469, 1.378, 21.582], [5.97, 7.876, 23.162], [9.468, 7.876, 23.162], [0.243, 1.264, 13.141], [5.55, 0.343, 17.617], [6.015, 6.751, 11.876], [2.34, 1.86, 15.093], [4.518, 3.774, 13.818], [3.864, 9.928, 15.721], [3.965, 6.088, 15.055], [8.119, 5.033, 13.331], [5.608, 1.231, 15.143], [4.117, 2.336, 14.949], [10.308, 9.736, 15.096], [1.602, 4.13, 17.28], [6.643, 1.324, 13.492], [5.381, 4.716, 15.33], [0.892, 5.383, 19.83], [2.012, 9.941, 15.309], [9.41, 0.368, 13.989], [4.447, 3.505, 16.44], [3.299, 9.346, 12.622], [3.169, 5.208, 13.391]]}, "structure_after_r2SCAN": {"cell_angstrom": [10.5, 10.5, 29.0], "elements": "Si Si Si Si O Si O O O O O O O O Si O Si O O O O Si Si O Si O Si Si O Si O Si O O Si O O Si Si O Si O O O Si O Si O O O O O O O O Si O O O Si O O O O O O Si O O O Si O O O O Hf Hf Hf O O Hf O Hf O Hf O O Hf O O Hf Hf O O Hf Hf O O Hf Hf O O O O Hf O O Hf O Hf O O Hf O O O O O O O Hf O O O O Hf Hf O O O O O Hf Hf O O O O O O O O Hf Hf O O Sc O O O O Sc O Ga O O Ga Ga O Sc Ga O O Sc", "tags": "10110101010010101001100110010000001010010001110011011111001011010101111012222222211112211112212111111122111221212121221211121121221112221212222211111111111111111111", "positions_angstrom": [[3.993, 0.175, 11.803], [0.029, 0.477, 6.399], [5.379, 10.367, 16.155], [1.477, 1.035, 10.096], [0.359, 4.674, 5.76], [7.014, 3.447, 11.13], [9.82, 3.483, 7.782], [9.683, 8.859, 12.228], [0.684, 6.24, 7.97], [7.928, 10.494, 12.818], [0.181, 1.954, 5.748], [3.672, 9.9, 8.051], [10.306, 7.362, 10.277], [10.15, 7.222, 5.771], [4.519, 3.894, 9.676], [7.643, 7.976, 5.849], [10.351, 6.06, 9.337], [6.54, 6.491, 7.647], [8.519, 3.264, 5.479], [4.78, 10.187, 10.453], [9.573, 6.238, 12.643], [5.299, 6.483, 8.659], [2.772, 0.63, 7.45], [6.336, 9.126, 15.758], [8.268, 9.414, 11.608], [7.267, 3.893, 7.701], [9.726, 9.904, 8.92], [1.518, 3.774, 10.824], [4.418, 3.445, 8.15], [9.18, 8.419, 6.276], [9.658, 9.838, 5.6], [4.358, 3.107, 6.58], [4.987, 6.878, 5.568], [2.139, 1.494, 8.678], [8.704, 3.076, 15.391], [1.559, 10.446, 6.608], [3.964, 6.765, 12.149], [0.732, 6.16, 6.34], [6.57, 6.749, 6.059], [5.266, 7.986, 9.246], [3.713, 6.039, 6.231], [9.44, 8.628, 7.894], [3.912, 6.239, 7.835], [5.569, 3.011, 10.51], [4.131, 9.132, 9.42], [1.466, 7.461, 12.324], [8.556, 4.02, 8.656], [9.779, 0.637, 7.844], [4.945, 1.035, 12.719], [7.037, 5.024, 11.626], [2.232, 6.563, 5.838], [0.719, 2.403, 10.497], [5.224, 5.402, 9.834], [7.111, 8.301, 11.541], [8.189, 3.242, 10.015], [10.358, 7.411, 11.927], [7.074, 5.351, 5.408], [8.817, 5.601, 8.979], [7.369, 2.679, 12.464], [9.993, 3.36, 6.171], [0.613, 4.944, 10.217], [2.623, 0.858, 11.228], [3.708, 4.437, 5.883], [0.608, 10.187, 9.789], [3.584, 1.677, 6.491], [1.746, 3.9, 12.412], [7.146, 3.866, 6.077], [3.036, 3.92, 10.252], [2.916, 8.356, 10.21], [8.567, 9.963, 10.075], [2.911, 7.978, 11.807], [5.812, 2.971, 5.846], [9.495, 9.788, 17.988], [0.735, 6.439, 23.624], [7.739, 6.439, 23.616], [4.238, 10.32, 22.146], [5.988, 2.485, 23.246], [7.738, 10.322, 22.148], [5.988, 3.955, 21.854], [9.49, 6.484, 21.661], [9.487, 2.484, 23.253], [6.685, 6.495, 13.894], [2.52, 6.55, 19.628], [10.303, 2.302, 15.769], [6.799, 7.236, 15.758], [5.989, 6.483, 21.661], [9.488, 3.956, 21.862], [7.187, 3.928, 18.177], [1.604, 7.991, 15.888], [4.33, 0.024, 20.011], [10.179, 8.436, 16.751], [7.738, 5.07, 22.143], [7.734, 3.632, 23.674], [2.796, 2.017, 18.576], [0.738, 5.072, 22.149], [2.069, 6.046, 16.275], [5.476, 3.088, 19.019], [6.318, 5.602, 16.884], [0.866, 2.916, 14.044], [2.489, 10.378, 19.24], [1.695, 4.825, 14.729], [9.541, 3.852, 14.153], [2.484, 1.236, 21.664], [2.487, 9.208, 21.862], [9.341, 0.741, 19.38], [0.688, 0.05, 20.018], [2.465, 8.41, 19.014], [0.736, 10.322, 22.149], [5.99, 1.232, 21.663], [3.686, 3.821, 18.449], [2.484, 6.486, 21.665], [8.165, 1.567, 14.83], [4.238, 5.071, 22.145], [7.772, 2.073, 18.69], [4.24, 6.437, 23.619], [10.387, 2.485, 18.654], [9.487, 9.207, 21.857], [4.239, 3.63, 23.672], [1.631, 0.048, 17.294], [5.989, 9.204, 21.857], [6.026, 1.074, 19.478], [7.619, -0.056, 20.03], [8.404, 4.878, 19.294], [0.737, 1.19, 23.624], [0.277, 6.408, 17.434], [10.255, 4.663, 18.435], [2.488, 2.484, 23.249], [3.254, 5.856, 17.83], [7.736, 8.881, 23.674], [0.735, 8.882, 23.675], [7.196, 3.934, 14.935], [8.76, 3.884, 16.856], [1.207, 2.068, 17.24], [2.486, 7.735, 23.25], [4.238, 8.879, 23.673], [0.738, 3.632, 23.676], [8.653, 7.435, 16.002], [7.738, 1.189, 23.623], [3.938, 5.105, 20.01], [4.237, 1.188, 23.618], [2.488, 3.957, 21.86], [9.487, 1.235, 21.667], [5.988, 7.733, 23.246], [9.487, 7.733, 23.247], [0.229, 1.3, 13.168], [5.595, 0.352, 17.651], [6.056, 6.773, 11.979], [2.335, 1.837, 15.164], [4.513, 3.738, 13.917], [3.889, 9.947, 15.756], [3.994, 6.058, 15.146], [8.146, 5.03, 13.376], [5.618, 1.209, 15.156], [4.113, 2.313, 15.065], [10.328, 9.725, 15.151], [1.574, 4.072, 17.327], [6.671, 1.34, 13.523], [5.395, 4.685, 15.444], [0.932, 5.296, 19.889], [2.018, 9.918, 15.429], [9.442, 0.38, 14.058], [4.467, 3.461, 16.539], [3.411, 9.325, 12.592], [3.205, 5.194, 13.492]]}, "run_times": ["melt and quench of 2 cells with the learned potential PET-MAD, 64 runs (164 atoms): 2,582 to 6,351 s each on 4 vCPUs (AMD EPYC, Intel Xeon).", "r²SCAN relaxation, 127 runs (164 atoms): 113 to 1,102 s each on 16 vCPUs (AMD EPYC, Intel Xeon).", "HSE06 single point, 4 runs (164 atoms): 692 to 893 s each on 16 vCPUs (AMD EPYC, Intel Xeon)."]}